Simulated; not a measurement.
{"formula": "Zr3Sn", "space_group": "Pm-3m", "property": "optical response and colour of a metal", "method": {"name": "r²SCAN", "program": "dft", "known_error": "In our tests on 21 metals, its reflectance near 633 nm missed the measured one by 4 percentage points in the median, but by 19 to 28 in copper, TiN and AuAl₂, and in an earlier test by 38 in VN."}, "notes": ["The spectrum is that of independent particles, without local fields or spin–orbit coupling. The free electrons' damping isn't calculated, but taken as 0.1 eV. The transitions between bands are smeared by 0.1 eV, and their lifetimes, which would smooth peaks and dips, are left out.", "A reflectance is a flat surface's at normal incidence, and the colour is that of its mirror reflection in daylight. They and ε are means over polarisations. The film is free-standing and has that mean ε, and the sunlight is AM1.5G. The sphere is far smaller than the wavelength, and a value for a range is a mean over photon energy. The dip is the lowest clear local minimum from 390 to 750 nm, and its place is only rough.", "The lowest plasmon is taken as the first energy at which ε₁ rises through zero with an ε₂ under 2, or under 5 if that zero is sharp. The strongest peak of energy loss can lie far higher. Over 8 eV ε₁ often grazes zero, so the plasmon can be many eV wide, and another zero could have counted. Its energy hasn't been tested against measurement."], "caution": "The crystal's structure or ground state is in some doubt; see the notes after the results.", "values": {"unscreened_plasma_energy_of_free_electrons_eV": 4.12, "lowest_plasmon_eV": 16.08, "interband_onset_eV": null, "reflectance_percent": {"450 nm": 56, "550 nm": 48, "633 nm": 49, "650 nm": 52}, "permittivity_at_633_nm": {"ε1": -1.5, "ε2": 13}, "dip_in_reflectance": {"wavelength_nm": 590, "reflectance_percent": 47}, "interband_ε2": {"0.5 eV": 70, "0.75 eV": 55, "1 eV": 40, "1.25 eV": 36, "1.5 eV": 32, "2 eV": 13, "3 eV": 14, "5 eV": 10}, "plasmonic_quality_−ε1/ε2_at_633_nm": 0.11, "colour_CIELAB": {"L*": 75, "a*": 2, "b*": -6, "C*": 7}, "sunlight_absorbed_by_an_opaque_piece_percent": 39, "daylight_through_a_10_nm_film_percent": 27, "absorption_of_a_small_sphere_in_water_um2_per_um3": {"400 to 700 nm": 16, "700 to 1350 nm": 4.6}, "mean_interband_ε2_from_800_to_2500_nm": 44}, "structure": {"cell": {"a": 4.468}, "sites": [["Zr", "3c", 0, 0.5, 0.5], ["Sn", "1a", 0, 0, 0]], "relaxed_in": "r²SCAN", "starting_structure": "a calculated one from the Alexandria database"}, "ground_state": {"method": "r²SCAN", "program": "dft", "energy_above_hull_meV_per_atom": 30, "magnetic_order": "none"}, "notes_on_the_results": {"notes": ["The mean ε₁ first rises through zero at 2.02 eV, but with an ε₂ of 14 that is too damped to count as a plasmon. The lowest zero that is sharp, or has little loss, is the plasmon at 16.08 eV.", "Up to 8 eV, the mean ε₂ of the transitions between bands has local peaks of 19 at 2.6 eV, 11 at 4.8 eV and 12 at 6.2 eV. It is already over 1 at 0.3 eV, the lowest energy that is looked at, so no onset is given. A clear window, in which it stays under 1 just above the plasmon, is looked for only where the plasmon lies under 5 eV.", "Between 0.5 and 5 eV, a small sphere of it in water absorbs with its most prominent peak at 1.92 eV, where its cross-section for each volume is 15 μm² per μm³ and ε is −2.7 + 13i. By 5 eV that cross-section has risen further, to 49. The sphere's plasmon needs ε₁ near −3.5 and a small ε₂.", "The remaining notes are on the crystal's structure and ground state.", "Another structure of this formula, one from the Materials Project in space group Pm-3n, lies 6 meV per atom below the crystal."]}, "run_times": {"this_property": ["r²SCAN single point with independent-particle optics (4 atoms, 686 k-points, 68 bands, k·p interpolation between the k-points): 21 s on 4 vCPUs (AMD EPYC)."]}}